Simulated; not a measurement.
{"formula": "C9H19BN4O5", "space_group": "Cc", "property": "effective masses", "method": {"name": "r²SCAN+rVV10 without spin–orbit coupling or phonons, as the bare bands' conductivity masses, averaged over each edge's carriers at 300 K", "program": "The DFT code and BoltzTraP2 26.3.1"}, "notes": ["A carrier's mass is the harmonic mean over directions.", "The distance to the next band is the least at one k-point, among the states within 0.1 eV of the edge.", "A density-of-states mass gives the effective density of states at 300 K, and can lie under the conductivity mass where a band isn't parabolic.", "Values are capped at 50 mₑ. A heavier mass is only rough, and the interpolation's noise can make it far too light.", "Coordinates of k are in the reciprocal axes of the conventional cell.", "The remaining notes are on the crystal's structure and ground state.", "In a crystal of molecules, the gap in r²SCAN+rVV10 was typically 35 to 45% narrower than by G₀W₀ in our tests."], "caution": "Some of these results are doubtful; see the notes after them.", "values": {"electron_mass_mₑ": 1.2, "electron_masses_by_direction_mₑ": {"at 7° from the normal to the bc plane": 0.94, "along b": 0.95, "at 7° from c": 2.2}, "electron_density_of_states_mass_mₑ": 1.8, "effective_density_of_conduction_states_at_300_K_per_cm3": 6.2e+19, "conduction_bottom_at": "near k = (0.08, 0, −0.33)", "distance_to_the_next_conduction_band_eV": 0.0, "hole_mass_mₑ": 16, "hole_masses_by_direction_mₑ": {"normal to the bc plane": 8.3, "along c": 19, "along b": "over 50"}, "hole_density_of_states_mass_mₑ": 11, "effective_density_of_valence_states_at_300_K_per_cm3": 9e+20, "valence_top_at": "zone-boundary point k = (0, 1, 0)", "distance_to_the_next_valence_band_eV": 0.0}, "structure": {"cell": {"a": 8.326, "b": 14.86, "c": 9.477, "beta": 97.36}, "sites": [["C", "4a", 0, 0.0568, 0], ["C", "4a", 0.0441, 0.3482, 0.5963], ["C", "4a", 0.0574, 0.3756, 0.4434], ["C", "4a", 0.2082, 0.2164, 0.5699], ["C", "4a", 0.2223, 0.2436, 0.4169], ["C", "4a", 0.2428, 0.1594, 0.3309], ["C", "4a", 0.3361, 0.3562, 0.6534], ["C", "4a", 0.3514, 0.3843, 0.5011], ["C", "4a", 0.4064, 0.0729, 0.8851], ["H", "4a", 0.0119, 0.0362, 0.8918], ["H", "4a", 0.0346, 0.4078, 0.662], ["H", "4a", 0.0647, 0.2417, 0.9344], ["H", "4a", 0.1071, 0.0951, 0.0417], ["H", "4a", 0.1009, 0.1748, 0.5742], ["H", "4a", 0.1503, 0.1101, 0.3485], ["H", "4a", 0.2063, 0.3123, 0.9757], ["H", "4a", 0.1818, 0.2792, 0.7672], ["H", "4a", 0.2164, 0.4598, 0.0347], ["H", "4a", 0.2326, 0.1759, 0.2185], ["H", "4a", 0.3181, 0.1814, 0.6156], ["H", "4a", 0.3025, 0.1178, 0.88], ["H", "4a", 0.3222, 0.4153, 0.7194], ["H", "4a", 0.3621, 0.1307, 0.3648], ["H", "4a", 0.3896, 0.0166, 0.9558], ["H", "4a", 0.4178, 0.0467, 0.7797], ["H", "4a", 0.4411, 0.3166, 0.6965], ["H", "4a", 0.4398, 0.1958, 0.0991], ["H", "4a", 0.489, 0.5027, 0.5654], ["B", "4a", 0.2336, 0.378, 0.2132], ["O", "4a", 0.0885, 0.3197, 0.2163], ["O", "4a", 0.177, 0.2572, 0.9181], ["O", "4a", 0.2164, 0.46, 0.3001], ["O", "4a", 0.2518, 0.3996, 0.0708], ["O", "4a", 0.3804, 0.327, 0.273], ["N", "4a", 0.0733, 0.2927, 0.3602], ["N", "4a", 0.1912, 0.2982, 0.656], ["N", "4a", 0.2024, 0.4346, 0.4448], ["N", "4a", 0.3682, 0.3014, 0.4175]], "relaxed_in": "r²SCAN+rVV10", "starting_structure": "a measured one from the Crystallography Open Database"}, "ground_state": {"method": "r²SCAN+rVV10", "program": "dft", "energy_above_hull_meV_per_atom": 266, "magnetic_order": "none"}, "notes_on_the_results": {"notes": ["Holes, whose edge lies at the zone-boundary point k = (0, 1, 0): 8.27 mₑ normal to the bc plane, 19.3 along c and 56 along b, with a harmonic mean of 15.7. Their density-of-states mass, with all bands and valleys, is 10.9 mₑ. At the edge's own wavevector, the next band lies 0.11 eV lower. Among the states within 0.1 eV of the edge, that vertical distance falls to zero."], "on_the_method": {"known_error": "We have no test on crystals of molecules or on bands as narrow as its holes', whose masses depend strongly on the functional, and whose real carriers often hop as small polarons."}}, "run_times": {"this_property": ["r²SCAN+rVV10 single point with band energies, 7 runs (76 atoms, 3×3×3 k-mesh): from 25 s (bands at 1 k-point) to 3.8 min (bands at 320 k-points) on 16 vCPUs, summing to 11 min.", "BoltzTraP2, band interpolation and Boltzmann transport (76 atoms, 6 bands, 511 irreducible k-points): 13 s on 4 vCPUs (AMD EPYC).", "Together these used 2.9 vCPU-hours."]}}